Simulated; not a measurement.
{"formula": "AgP2", "space_group": "P2_1/c", "property": "refractive index and optical absorption", "method": {"name": "r²SCAN by independent particles, moved to HSE06's gap, without excitons, local fields, phonons or spin–orbit coupling", "program": "dft", "known_error": "In our tests on 54 crystals with direct gaps over 1.2 eV, it missed the refractive index measured below the gap by 3% on average, while Abbe numbers were about a quarter too high, and absorption near the edge was often only half the measured."}, "notes": ["The onsets share the error of HSE06's gap. In our tests on 80 compounds of Cu or Ag, HSE06 missed the measured gap by 0.35 eV on average, and was usually too narrow.", "Coordinates of k are in the reciprocal axes of the conventional cell."], "caution": "Some of these results are doubtful; see the notes after them.", "values": {"refractive_index_at_long_wavelengths": 3.41, "electronic_permittivity": 11.6, "refractive_index_at_589_nm": 4.19, "refractive_index_at_589_nm_by_polarisation": {"at 20° from c": 4.12, "at 44° from a": 4.21, "along b": 4.24}, "birefringence_at_long_wavelengths": 0.155, "birefringence_at_589_nm": 0.124, "abbe_number": null, "onset_of_direct_absorption_at_1_per_μm_eV": 1.67, "onset_above_band_gap_eV": 0.44, "onset_of_direct_absorption_at_10_per_μm_eV": 2.18, "direct_absorption_at_589_nm_per_μm": 6.9, "efficiency_of_an_ideal_solar_cell_0.5_μm_thick_by_direct_absorption_percent": 22.5}, "structure": {"cell": {"a": 6.21, "b": 5.085, "c": 7.842, "beta": 113.32}, "sites": [["Ag", "4e", 0.1421, 0.0495, 0.4018], ["P", "4e", 0.2761, 0.7297, 0.7001], ["P", "4e", 0.4114, 0.094, 0.0844]], "relaxed_in": "r²SCAN", "starting_structure": "a measured one from the Crystallography Open Database"}, "ground_state": {"method": "r²SCAN", "program": "dft", "energy_above_hull_meV_per_atom": 0, "magnetic_order": "none"}, "notes_on_the_results": {"notes": ["Every transition is moved up by 0.47 eV, which makes the least direct gap 1.35 eV, as in HSE06. The band gap in HSE06 is 1.23 eV, and without phonons nothing is absorbed between the two.", "The transition across r²SCAN's least direct gap, at the zone-boundary point k = (0.5, 0, 0), is weak: its Kane energy 2|p|²/m is 0.36 eV, as a mean over polarisations. The first transition at that point whose mean Kane energy is 1 eV or more lies 0.38 eV higher.", "Direct absorption that is under 1 per μm, but can still matter in a thick piece, begins at the least direct gap of 1.35 eV.", "Some polarisation reaches 1 per μm at 1.44 eV, and at 2.02 eV all of them do, a spread of 0.58 eV.", "Up to 8 eV, the mean ε₂, smoothed, has a peak of 17 at 4.3 eV.", "Light of 589 nm lies above the direct gap, so the index there is the real part of a complex one, which we haven't tested and which can change fast with the wavelength. The mean index rises by 0.3018 from 656 to 486 nm, for an Abbe number of 10.6, which doesn't count, since the crystal absorbs at or near those wavelengths.", "Sunlight (AM1.5G) offers 38.6 mA/cm² above the band gap of 1.23 eV, of which a film 500 nm thick on a mirror, with no reflection at its front, absorbs 26.4. With only the radiative loss of a perfect absorber with that gap, a film's efficiency would be 22.5%.", "The remaining notes are on the crystal's structure and ground state.", "At its size, the gap in r²SCAN is typically 20 to 40% too narrow, by our tests, and can be under half the real one."]}, "run_times": {"this_property": ["HSE06 single point with band energies (12 atoms, 72 k-points, bands at 6 k-points): 1.7 min on 16 vCPUs (AMD EPYC).", "r²SCAN single point with independent-particle optics, 2 runs (12 atoms, 144 k-points): 20 s (1 k-point for the optics, 18 empty bands) and 5.3 min (45 empty bands) on 4 vCPUs (AMD EPYC).", "Together these used 49 vCPU-minutes."]}}